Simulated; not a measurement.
{"formula": "SrCaZn10", "space_group": "Pmmm", "property": "plasma frequency and Fermi velocity", "method": {"name": "r²SCAN", "program": "The DFT code and BoltzTraP2 26.3.1", "known_error": "In our tests on 28 metals, its plasma frequencies missed the measured ones by 13% in the median and were mostly too high, most of all in the magnets Fe and FeSn, at 1.7 and 2.6 times the measured."}, "notes": ["BoltzTraP2 interpolated the bands from 2924 irreducible k-points. The sums over the Fermi surface are at 300 K, without spin–orbit coupling. The plasma frequency is Drude's, unscreened. All electrons are taken to have one mean free path λ, which isn't calculated. Correlations that make electrons heavier are left out."], "values": {"plasma_frequency_eV": 5.7, "rms_fermi_velocity_1e5_m_per_s": 8.25, "resistivity_times_mean_free_path_1e-16_ohm_m2": 13.3, "lowest_plasma_frequency_eV": 5.11, "highest_plasma_frequency_eV": 6.53, "resistivity_times_mean_free_path_along_best_axis_1e-16_ohm_m2": 11.2, "resistivity_times_mean_free_path_along_worst_axis_1e-16_ohm_m2": 15.2}, "structure": {"cell": {"a": 4.186, "b": 5.393, "c": 9.367}, "sites": [["Sr", "1a", 0, 0, 0], ["Ca", "1g", 0, 0.5, 0.5], ["Zn", "1d", 0.5, 0, 0.5], ["Zn", "1f", 0.5, 0.5, 0], ["Zn", "2q", 0, 0, 0.3393], ["Zn", "2r", 0, 0.5, 0.1737], ["Zn", "4v", 0.5, 0.2522, 0.2543]], "relaxed_in": "r²SCAN", "starting_structure": "a calculated one from the Alexandria database"}, "ground_state": {"method": "r²SCAN", "program": "dft", "energy_above_hull_meV_per_atom": 12, "magnetic_order": "none"}, "notes_on_the_results": {"notes": ["The plasma frequency is 6.53 eV along a, 5.36 along b and 5.11 along c, with a root mean square of 5.70. On their own k-mesh, these sums have 0.32 states per eV and atom at the Fermi level.", "The resistivity times λ is 11.2 × 10⁻¹⁶ Ω m² along a, 14.2 along b and 15.2 along c, with a harmonic mean of 13.3."]}, "run_times": {"this_property": ["r²SCAN single point with band energies, 14 runs (12 atoms, 210 k-points): from 12 s (bands at 180 k-points) to 29 s (bands at 320 k-points) on 16 vCPUs (AMD EPYC), summing to 5.0 min.", "BoltzTraP2, band interpolation and Boltzmann transport, 5 runs (12 atoms): from 11 s (8 bands, 72 irreducible k-points) to 77 s (9 bands, 2,924 irreducible k-points) on 4 vCPUs (AMD EPYC), summing to 2.4 min.", "Together these used 90 vCPU-minutes."]}}